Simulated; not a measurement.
{"formula": "RbI3", "space_group": "Pnma", "property": "point defect", "of": {"defect": "Te on I's site", "site": ["I", "4c", 0.1253, 0.25, 0.5443]}, "method": {"name": "HSE06 supercell at one k-point, with the atoms held where r²SCAN+rVV10 left them after a search in PBEsol, and corrected for its size", "program": "VASP 6.6.1, with our DFT code for the band gap and the permittivities, and pydefect 0.10.1 for the correction"}, "notes": ["Only the nearest neighbours are listed, so longer bonds may be left out.", "The remaining notes are on the crystal's structure and ground state.", "The gap of a halide in r²SCAN+rVV10 is typically 25 to 35% too narrow, by our tests.", "With spin–orbit coupling a gap in r²SCAN+rVV10 is usually too narrow, so it needn't be nearer the real one than the gap without."], "caution": "Some of these results are doubtful; see the notes after them.", "structure": {"cell": {"a": 10.742, "b": 6.556, "c": 9.73}, "sites": [["Rb", "4c", 0.1695, 0.25, 0.0272], ["I", "4c", 0.1253, 0.25, 0.5443], ["I", "4c", 0.3428, 0.25, 0.3468], ["I", "4c", 0.4228, 0.25, 0.7625]], "relaxed_in": "r²SCAN+rVV10", "starting_structure": "a calculated one from the Materials Project"}, "values": {"host_band_gap_eV": 2.58, "stable_charges": [1, -1], "transition_levels": [{"charges": "+1/-1", "above_valence_band_eV": 1.15, "below_conduction_band_eV": 1.43}]}, "ground_state": {"method": "r²SCAN+rVV10", "program": "our DFT code", "energy_above_hull_meV_per_atom": 0, "magnetic_order": "none"}, "notes_on_the_results": {"notes": ["Charges from +1 to −1 were calculated, in a supercell of 48 atoms whose images lie 9.7 Å apart. There, at one mean-value k-point, away from Γ, VASP relaxed eleven defect structures with PBEsol, and then, with r²SCAN+rVV10, the best at each charge that the defect held. A relaxation stops, often at its first step in the second functional, once it is predicted to gain under 4 meV more in the first or 8 meV in the second, and that gain is counted. One that runs out of steps may have up to 50 meV left. The size correction (after Kumagai and Oba) uses a static permittivity of 4.9 to 10.8 by axis. Of three sites it is on the one that is lowest at a charge of −1, by 0.84 and 0.99 eV in PBEsol. Its other charges were started only there, and on another site its levels may differ.", "VASP then ran HSE06 on three of the defect's structures and on the perfect cell, with the atoms held. Those are the states that were stable in r²SCAN or might become so, and the hybrid hasn't tested any other charge. The valence-band top is the perfect cell's highest level, moved by r²SCAN's step from its k-point to the true top, and the gap of 2.6 eV is HSE06's by our DFT code. These values leave out spin–orbit coupling, which narrows the ground state's gap by 0.15 eV.", "As the Fermi level rises through the gap, the defect's charge goes from +1 to −1. (+1/−1) lies 1.15 eV above the valence-band top and 1.43 eV below the conduction-band bottom. It takes more than one electron at once (negative U), and there the charge 0 lies 0.20 eV higher.", "Counting from the valence-band top, the study from r²SCAN+rVV10's energies, in the same gap, has (+1/−1) at 1.04 eV.", "At a charge of −1, it has 3 I at 2.95 to 3.03 Å, where I had 2 I at 2.88 to 3.02 Å, and lies 0.3 Å off the site. At a charge of +1, it has 4 I at 2.81 to 3.15 Å, where I had 2 I at 2.88 to 3.02 Å, and lies 1.4 Å off the site.", "HSE06 often makes so wide a gap too narrow, by a few tenths of an eV or, in the widest, by over 2 eV, so levels may lie further from one edge or both than is given, and one just inside the true gap may be missed."], "on_the_method": {"known_error": "Only two deep acceptors' levels were checked, which were 0.06 and 0.13 eV deeper than measured."}}, "run_times": {"this_property": ["Our DFT code, r²SCAN single point, 2 runs (16 atoms): 20 s (16 k-points) and 33 s (60 k-points) on 4 vCPUs (AMD EPYC).", "Our DFT code, r²SCAN single point with band energies, 3 runs (16 atoms, 16 k-points): from 17 s (bands at 27 k-points) to 28 s (bands at 54 k-points) on 16 vCPUs (AMD EPYC), summing to 71 s.", "Our DFT code, r²SCAN single point with band energies (16 atoms, 16 k-points, bands at 4 k-points): 17 s on 4 vCPUs (AMD EPYC).", "Our DFT code, HSE06 single point with band energies (16 atoms, 16 k-points, bands at 3 k-points): 3.0 min on 32 vCPUs (AMD EPYC).", "Our DFT code, r²SCAN single point with band energies (16 atoms, 45 k-points, bands at 4 k-points): 22 s on 4 vCPUs (AMD EPYC).", "Our DFT code, r²SCAN DFPT Γ-point phonons, permittivity and Born charges with their ground state (16 atoms, 24 k-points, further k-points of its own for the field's response): 46 s on 16 vCPUs (AMD EPYC).", "pydefect, finite-size charge corrections, 12 runs: 2 to 3 s each on 4 vCPUs, summing to 31 s.", "Its runs, timed or not, include those on the perfect crystal, and the semilocal search for the defect's structures."]}}